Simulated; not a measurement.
{"conductor": "RuAl (CsCl type)", "boundary": "Σ75 (7-51)[11-2] symmetric tilt boundary", "disorientation_deg": 23.1, "series": ["The resistance of grain boundaries in RuAl (CsCl type): symmetric tilt about [11-2]", "The resistance of the Σ75 (7-51)[11-2] symmetric tilt boundary in cubic conductors"], "method": "Landauer transmission at zero bias between two semi-infinite perfect crystals, from plane-wave PAW DFT in our DFT code, in r²SCAN, PBEsol and LDA, all on one structure. The junction's potential comes from a slab of 279 atoms, with about 15 Å or more of each crystal, k-points that span 57 Å or more, Fermi–Dirac occupations at 300 K and no search for lower electronic states. Each crystal's potential comes from a bulk run of its own. The plane waves fade out smoothly around 450 eV in r²SCAN, 360 eV in PBEsol and 450 eV in LDA. The conductance per area, G, is averaged over the electrons' energies at 300 K, with the atoms at rest, and is summed over 314 inequivalent k-points in r²SCAN, which the program refined. With G₁ and G₂ the perfect crystals' ballistic conductances, the specific resistance is 1/G − (1/G₁ + 1/G₂)/2, a formula that takes the arriving electrons' directions to be randomised. G is both spins' sum, as if they mixed freely in the crystals. 1 fΩ m² is 10⁻¹⁵ Ω m². In r²SCAN, PBEsol and LDA we left out the program's second self-consistent run, at 300 K and on refined k-points.", "structure_found_by": "The clean boundary is flat, ordered and at 0 K. 1,222 trials on interatomic potentials, ranked by the learned potential PET-MAD, proposed its forms, at the crystal's own composition. r²SCAN relaxed the best in a periodic bicrystal, whose boundaries are about 12 Å apart, and this is the lowest that ended soundly, or the simplest that ties with it. It was then set between two perfect crystals at r²SCAN's lattice, which were held at the offset of that bicrystal's grains, and r²SCAN relaxed the 18 Å between them again, in a slab with about 7 Å or more of each.", "tests": "On 15 ordered grain boundaries in 11 conductors, 25 Å of each crystal in the slab changed the resistance by at most 0.5%. Relaxing a region about 10 Å thicker around each of those boundaries changed its resistance by at most 2%. As a second code, SIESTA with TBtrans repeated 200 of our smaller ordered boundaries in PBEsol, on the same structures and by the same formula. Of those, 95 had a guest, and 183 were drawn at random. It gave no result on 2 more. Our DFT code's whole resistance differed from SIESTA's by a median 1.3%, and by at most 20%.", "lab_check": "We found no usable measurement of the resistance of a boundary or fault in such a compound. On elemental metals' clean boundaries this method missed its lab check, as in earlier studies, since real polycrystals resisted up to several times as much.", "doubts": ["Some of these results are doubtful; see the notes after them."], "results": {"r²SCAN": {"specific_resistance_fOhm_m2": 1.1, "conductance_per_fOhm_m2": 0.5451, "perfect_crystal's_ballistic_conductance_per_fOhm_m2": 1.36, "percent_of_channels_reflected": 59.9, "specific_resistance_by_spin_fOhm_m2": {"up": 2.34, "down": 2.07}, "program's_estimate_of_the_k_sum's_error_in_the_conductance_percent": 0.8}, "PBEsol": {"specific_resistance_fOhm_m2": 1.0, "conductance_per_fOhm_m2": 0.5768, "perfect_crystal's_ballistic_conductance_per_fOhm_m2": 1.36, "percent_of_channels_reflected": 57.7, "specific_resistance_by_spin_fOhm_m2": {"up": 2.0, "down": 2.0}, "program's_estimate_of_the_k_sum's_error_in_the_conductance_percent": 0.8}, "LDA": {"specific_resistance_fOhm_m2": 0.991, "conductance_per_fOhm_m2": 0.5796, "perfect_crystal's_ballistic_conductance_per_fOhm_m2": 1.36, "percent_of_channels_reflected": 57.5, "specific_resistance_by_spin_fOhm_m2": {"up": 1.98, "down": 1.98}, "program's_estimate_of_the_k_sum's_error_in_the_conductance_percent": 0.8}}, "range_across_methods_as_percent_of_their_mean": 10.5, "resistivity_that_one_such_boundary_across_a_line_every_10_nm_would_add_uOhm_cm": {"r²SCAN": 11.0, "PBEsol": 10.0, "LDA": 9.91}, "copper_calculated_likewise": {"boundary": "Σ5 (210)[001] symmetric tilt boundary", "specific_resistance_fOhm_m2": {"r²SCAN": 0.142, "PBEsol": 0.14, "LAK": 0.146}, "this_boundary's_over_that": {"r²SCAN": 7.7, "PBEsol": 7.1}}, "the_boundary": {"about": "In r²SCAN, for the clean boundary in the periodic bicrystal. A bond joins unlike atoms within 3.23 Å. An atom is disturbed if its neighbours lie, as a root mean square, over a tenth of the shortest bond from their places in either grain. The grains are distorted even in their middles, so the bicrystal's two boundaries interact. ", "lattice_constants_A": [2.983, 2.983, 2.983], "energy_J_m2": 1.726, "excess_volume_A3_per_A2": 0.32, "repeat's_area_A2": 77.1, "the_boundary's_plane_is": "a mirror", "disturbed_atoms_per_nm2": 37.6, "net_bonds_missing_per_nm2": 7.8, "shortest_distances_A": {"bicrystal": {"Al–Al": 2.68, "Al–Ru": 2.34, "Ru–Ru": 2.39}, "bulk": {"Al–Al": 2.98, "Al–Ru": 2.58, "Ru–Ru": 2.98}}}, "its_electrons": {"method": "r²SCAN", "percent_reflected_at_0.15_eV_below_the_Fermi_level_at_it_and_0.15_eV_above": [57, 60, 61], "least_and_most_Bader_charge_e": {"between_the_crystals": {"Al": [1.78, 2.14], "Ru": [-2.58, -1.19]}, "in_the_lower_crystal": {"Ru": -2.12, "Al": 2.12}}, "least_and_most_moment_muB": {"Al": [0.0, 0.0], "Ru": [-0.01, 0.25]}}, "structure": {"repeat_in_the_plane_A": [[7.3069, 0.0, 0.0], [3.6535, 10.5466, 0.0]], "lower_crystal": {"fills_the_heights_below_A": 3.173, "vectors_A": [[7.3069, 0.0, 0.0], [3.6535, 10.5466, 0.0], [-2.4356, 1.6875, 0.3445]], "atoms_A": [["Ru", 0.0, 0.0, 6.187], ["Al", 0.0, 2.531, 6.704]]}, "atoms_between_A": [["Al", 2.428, 6.75, 3.266], ["Ru", 4.867, 7.594, 3.434], ["Al", 7.308, 8.43, 3.606], ["Ru", 9.747, 9.279, 3.776], ["Al", 4.885, 10.119, 3.953], ["Ru", 3.667, 0.409, 4.116], ["Al", 6.1, 1.271, 4.297], ["Ru", 1.228, 2.107, 4.46], ["Al", 3.667, 2.953, 4.618], ["Ru", 6.084, 3.813, 4.813], ["Al", 8.514, 4.651, 4.977], ["Ru", 3.644, 5.5, 5.161], ["Al", 6.07, 6.338, 5.338], ["Ru", 8.515, 7.178, 5.523], ["Al", 3.649, 8.02, 5.686], ["Ru", 6.114, 8.843, 5.861], ["Al", 8.561, 9.692, 6.021], ["Ru", 0.028, -0.015, 6.18], ["Al", 2.465, 0.834, 6.339], ["Ru", 4.882, 1.696, 6.521], ["Al", 7.307, 2.539, 6.669], ["Ru", 2.458, 3.391, 6.824], ["Al", 4.843, 4.249, 7.065], ["Ru", 7.28, 5.095, 7.218], ["Al", 2.393, 5.913, 7.423], ["Ru", 4.827, 6.766, 7.613], ["Al", 7.315, 7.554, 7.844], ["Ru", 9.758, 8.392, 7.993], ["Al", 4.914, 9.24, 8.104], ["Ru", 7.353, 10.085, 8.223], ["Al", 6.122, 0.411, 8.368], ["Ru", 1.225, 1.242, 8.528], ["Al", 3.632, 2.128, 8.717], ["Al", 8.507, 3.744, 8.904], ["Ru", 6.07, 3.003, 8.912], ["Ru", 3.541, 4.685, 9.36], ["Al", 5.944, 5.514, 9.449], ["Ru", 8.501, 6.173, 9.917], ["Al", 3.657, 7.126, 10.054], ["Ru", 6.106, 7.932, 10.12], ["Al", 8.541, 8.774, 10.235], ["Al", 6.143, 10.512, 10.306], ["Ru", 3.687, 9.664, 10.318], ["Ru", 4.914, 0.866, 10.536], ["Al", 7.281, 1.75, 10.666], ["Ru", 2.275, 2.735, 10.94], ["Al", 4.849, 3.435, 11.023], ["Ru", 7.431, 4.404, 11.181], ["Al", 3.529, 1.308, 12.374], ["Al", 9.683, 10.137, 12.374], ["Al", 4.869, 8.363, 12.374], ["Al", 7.292, 6.878, 12.374], ["Al", 2.526, 5.031, 12.374], ["Ru", 1.184, 0.429, 12.374], ["Ru", 7.261, 9.392, 12.374], ["Ru", 9.754, 7.605, 12.374], ["Ru", 4.965, 5.697, 12.374], ["Ru", 7.431, 4.404, 13.567], ["Al", 4.849, 3.435, 13.725], ["Ru", 2.275, 2.735, 13.809], ["Al", 7.281, 1.75, 14.082], ["Ru", 4.914, 0.866, 14.212], ["Ru", 3.687, 9.664, 14.43], ["Al", 6.143, 10.512, 14.443], ["Al", 8.541, 8.774, 14.514], ["Ru", 6.106, 7.932, 14.628], ["Al", 3.657, 7.126, 14.694], ["Ru", 8.501, 6.173, 14.831], ["Al", 5.944, 5.514, 15.3], ["Ru", 3.541, 4.685, 15.388], ["Ru", 6.07, 3.003, 15.836], ["Al", 8.507, 3.744, 15.845], ["Al", 3.632, 2.128, 16.031], ["Ru", 1.225, 1.242, 16.22], ["Al", 6.122, 0.411, 16.381], ["Ru", 7.353, 10.085, 16.526], ["Al", 4.914, 9.24, 16.644], ["Ru", 9.758, 8.392, 16.755], ["Al", 7.315, 7.554, 16.905], ["Ru", 4.827, 6.766, 17.135], ["Al", 2.393, 5.913, 17.325], ["Ru", 7.28, 5.095, 17.53], ["Al", 4.843, 4.249, 17.684], ["Ru", 2.458, 3.391, 17.924], ["Al", 7.307, 2.539, 18.079], ["Ru", 4.882, 1.696, 18.227], ["Al", 2.465, 0.834, 18.41], ["Ru", 0.028, -0.015, 18.568], ["Al", 8.561, 9.692, 18.727], ["Ru", 6.114, 8.843, 18.887], ["Al", 3.649, 8.02, 19.062], ["Ru", 8.515, 7.178, 19.226], ["Al", 6.07, 6.338, 19.41], ["Ru", 3.644, 5.5, 19.587], ["Al", 8.514, 4.651, 19.772], ["Ru", 6.084, 3.813, 19.935], ["Al", 3.667, 2.953, 20.13], ["Ru", 1.228, 2.107, 20.289], ["Al", 6.1, 1.271, 20.452], ["Ru", 3.667, 0.409, 20.633], ["Al", 4.885, 10.119, 20.796], ["Ru", 9.747, 9.279, 20.972], ["Al", 7.308, 8.43, 21.142], ["Ru", 4.867, 7.594, 21.314], ["Al", 2.428, 6.75, 21.482]], "upper_crystal": {"fills_the_heights_above_A": 21.575, "vectors_A": [[-7.3069, 0.0, 0.0], [-3.6535, -10.5466, 0.0], [2.4356, -1.6875, 0.3445]], "atoms_A": [["Ru", 0.0, 0.0, 18.561], ["Al", 0.0, -2.531, 19.078]]}}, "notes_on_the_results": {"doubts": ["In PBEsol and LDA: the program warned of lost moment."]}, "run_times": ["r²SCAN relaxation between two leads, in our DFT code (187 atoms): 1,004 s on 32 vCPUs (AMD EPYC).", "r²SCAN transmission in our DFT code (279 atoms): 923 s on one H100.", "PBEsol transmission in our DFT code (279 atoms): 681 s on one H100.", "LDA transmission in our DFT code (279 atoms): 798 s on one H100."]}